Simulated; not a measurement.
{"property": "migration barrier of a dopant or an impurity", "host": "ZnO", "host_structure": "wurtzite", "guest": "Ta", "defect": "interstitial Ta", "charge": 5, "unpaired_electrons": 0, "choice_of_charge": "A rough first look in r²SCAN tried the charges +5, +4, +3 and +2, and set aside +4 and +2, for which it had no lowest form that held its carriers. This one was taken as the lowest of the rest over part of the gap. It needn't be the stable one at a given Fermi level.", "definition": "The highest point of the lowest path that was found on which the guest can travel without end in at least one direction, counted from the defect's lowest form (a form is a relaxed local minimum), at a fixed charge and spin. As for diffusion in equilibrium, the path needn't pass through that form, though a guest that starts there has to get out of it first. The guest may take a host atom's site while that atom stays beside it (within 3.3 Å for the lowest form, unless the path has a lower one, and about 4.7 Å on the way, or 0.3 Å more in the larger cell). It leaves out the energy to form the defect, and any trapping at others.", "method": "Plane-wave PAW DFT in our DFT code, on the host's r²SCAN lattice, with the supercell fixed and all atoms free. Forms were relaxed from many starts and joined by climbing-image elastic bands, in r²SCAN at 420 eV, in 96 sites with one mean-value k-point. The search then went on from its low forms and hops in 300 sites with one mean-value k-point. In all it took 211 relaxations and 171 bands in r²SCAN. r²SCAN's barrier is from single points on the deciding structures, at 520 eV with 2×2×2 k-points. HSE06's adds to each of those the change from r²SCAN to HSE06 in the 96-site cell, where both relaxed the forms and the bands. HSE06 had no search of its own. The barrier has no spin polarisation. Single points at 420 eV, with the searches' k-points, then tested the lowest form and the highest saddle against r²SCAN's triplet and, if that lay under 2.5 eV above, against a start with opposite spins. Warnings about magnetism can come from those. A charged cell has a uniform background, and no correction, which would nearly cancel in a barrier. There is no zero-point, thermal, spin–orbit or added dispersion term.", "known_errors": "Against measured barriers of interstitials, r²SCAN missed 13 in covalent semiconductors, mostly silicon, by 0.11 eV on average (at worst 0.75 too low); 5 of H, Li and He in TiO₂, SnO₂ and In₂O₃ by 0.42 eV on average (at worst 1.15 too low); and 10 loosely measured ones, most in nitrides, by 0.43 eV on average (at worst 1.15 too low). HSE06 did about as well. None was of a halogen or in HfO₂, ZrO₂ or Al₂O₃, and a measured barrier can include trapping or be along a harder direction. The search can miss a lower form or path. A second one, with other random starts and twice the effort, moved 3 of 97 barriers by over 0.1 eV. VASP, on the same structures, came within 0.02 eV of 18 r²SCAN barriers of closed-shell defects in hosts with a gap, on average, and 0.11 at worst.", "doubts": ["Some of these results are doubtful; see the notes after them."], "migration_barrier_eV": {"r2SCAN": 1.23, "HSE06": 1.3}, "r2SCAN_barrier_is_for_travel": "within the (0 0 1) plane", "directions": {"about": "These are r²SCAN's as relaxed, and those by extent count from form A. Directions and planes are in the conventional cell, and stand for their equivalents, which together may span more dimensions than one path does. All but the lowest had a lighter search, and so are upper bounds.", "r2SCAN_barriers_by_extent_of_travel_eV": {"within the (0 0 1) plane": 1.23, "in all three dimensions": 1.44}}, "path": {"about": "Structures and energies here are r²SCAN's as relaxed, before the final single points, and energies count from form A. A letter stands for all of a form's copies by symmetry, and a hop may be taken either way. Up to five of the lowest forms are listed, with those on the path. Other atoms than those named may lie well off their sites.", "forms": {"A": {"r2SCAN_energy_eV": 0.0, "is": "Ta on a site of Zn, with a displaced Zn atom 2.8 Å from it. Nearest to the guest are 4 O at 1.86 to 1.88 Å."}, "B": {"r2SCAN_energy_eV": 0.07, "is": "Ta between the sites. Nearest to the guest are 6 O at 1.95 to 2.09 Å."}, "C": {"r2SCAN_energy_eV": 0.41, "is": "Ta 0.6 Å from a site of Zn, with a displaced Zn atom 3.0 Å from it. Nearest to the guest are 5 O at 1.87 to 2.12 Å."}, "D": {"r2SCAN_energy_eV": 0.47, "is": "Ta 0.7 Å from a site of Zn, with a displaced Zn atom 3.0 Å from it. Nearest to the guest are 4 O at 1.86 to 1.94 Å and 1 O at 2.20 Å."}, "E": {"r2SCAN_energy_eV": 0.56, "is": "Ta 0.7 Å from a site of Zn, with a displaced Zn atom 2.9 Å from it. Nearest to the guest are 6 O at 1.91 to 2.22 Å."}}, "hops": [{"hop": 1, "between": ["B", "A"], "largest_moves": "Ta by 2.0 Å, Zn by 2.0 Å, Zn by 1.1 Å and Zn by 1.1 Å", "r2SCAN_energies_along_it_eV": [0.07, 0.49, 0.91, 1.23, 0.92, 0.59, 0.0], "is_the_highest": true}], "a_sequence_of_hops_that_repeats": [1, 1], "at_the_highest_saddle": "Nearest to the guest are 5 O at 1.84 to 2.10 Å."}, "r2SCAN_as_relaxed_by_sites_in_the_supercell_eV": {"96": 1.35, "300": 1.23, "96, for the larger cell's form and saddle": 1.24}, "structures": {"about": "The cells are the host's r²SCAN ones. The atoms are those within 4.5 Å of the guest, in Å from it, as r²SCAN relaxed them. The saddle needn't lie beside the lowest form.", "space_group": "P6_3mc (186)", "conventional_cell_ang": [[3.235, 0.0, 0.0], [-1.618, 2.802, 0.0], [0.0, 0.0, 5.211]], "supercell_ang": [[0.0, 0.0, -15.634], [8.088, -14.008, 0.0], [-8.088, -14.008, 0.0]], "lowest_form": ["Ta 0.00 0.00 0.00", "O 1.60 0.77 -0.56", "O 0.14 -1.77 -0.56", "O 0.03 -0.02 1.87", "O -1.51 0.87 -0.70", "Zn 1.71 -1.01 -2.03", "O 0.20 -0.12 -3.02", "Zn -1.71 0.99 2.61", "Zn -1.59 2.94 -0.12", "Zn -3.34 -0.09 -0.12", "Zn 0.06 -2.06 2.63", "Zn 1.81 0.98 2.63", "Zn -1.55 0.89 -2.85", "Zn 1.72 2.89 -0.12", "Zn -1.64 -2.94 -0.12", "Zn 3.51 -0.08 0.00", "Zn 1.82 -3.01 0.01", "O -3.15 -0.04 1.82", "O -1.54 2.75 1.82", "O -1.52 -2.82 1.82", "O 1.68 2.73 1.82", "O 0.08 3.66 -0.80", "O -3.13 -1.90 -0.80", "O 3.17 -1.83 -0.91", "O 3.29 -0.06 1.90", "O 1.69 -2.82 1.91", "Zn 1.65 1.04 -3.66", "Zn -0.08 -1.95 -3.68", "Zn 0.08 3.73 2.47", "Zn -3.19 -1.93 2.47"], "highest_saddle": ["Ta 0.00 0.00 0.00", "O -1.00 0.59 1.42", "O -0.83 -1.20 -1.26", "O 0.64 1.42 -1.16", "O 0.50 -1.75 0.98", "O 1.80 0.49 0.98", "Zn 0.83 -2.51 -0.88", "Zn 2.60 0.61 -0.89", "Zn -1.14 -1.52 2.18", "O 2.24 -1.24 -1.36", "Zn 0.80 1.76 2.18", "O -2.36 1.46 -1.08", "Zn -0.97 1.97 -2.23", "Zn 2.28 -1.27 1.90", "Zn -2.60 -2.23 -0.72", "O -2.60 -2.23 1.24", "Zn 0.78 3.51 -0.61", "Zn -0.93 -1.23 -3.35", "Zn -2.71 1.58 1.97", "O 0.67 3.44 1.31", "O -0.91 0.72 -3.85", "Zn -4.07 0.58 -0.76", "Zn -2.65 3.35 -0.59", "O -0.95 -1.27 4.02", "Zn 2.34 -1.32 -3.39", "O 0.68 1.53 4.03", "O -4.19 0.58 1.24", "O -0.91 4.07 -1.44", "Zn 0.88 1.53 -4.10", "O -2.57 3.41 1.35"]}, "notes_on_the_results": {"doubts": ["In r²SCAN a form with the displaced host atom further from the guest, or the host further rearranged, lies up to 0.8 eV below the lowest compact form. It isn't the zero here, so the barrier may be too low by that much, or the defect may break up before it travels."]}, "warnings_in_any_run_including_those_set_aside": {"cutoff_below_recommended": "The cutoff of 420 eV is below the recommended 500 eV.", "changed_orbitals": "An atom's p, d or f electrons moved to other orbitals or atoms between two SCF runs.", "lost_moment": "An atom or the cell lost its initial magnetic moment.", "neb_end_point": "The first end point is at least 2.029 eV higher than another geometry on the same side of the energy maximum, so the barrier from this end point is underestimated.", "neb_electronic_states": "The barrier may be based on energies from two different electronic states.", "no_starting_moments": "The calculation may have missed a lower-energy magnetic state."}, "run_times": ["a first look at one charge, with several r²SCAN relaxations side by side, in our DFT code (97 atoms): 339 s on 16 vCPUs (AMD EPYC).", "a stretch of the search, which is many r²SCAN relaxations and elastic bands, in our DFT code, 8 runs (97 to 301 atoms): 1,084 to 7,897 s each on 16 vCPUs (AMD EPYC).", "r²SCAN single point, in our DFT code, 2 runs (97 atoms): 23 s each on 16 vCPUs (AMD EPYC).", "r²SCAN single point, at the higher cutoff and on the finer mesh, in our DFT code, 3 runs (301 atoms): 410 to 473 s each on 16 vCPUs (AMD EPYC).", "relaxations in r²SCAN and then in HSE06, in our DFT code, 2 runs (97 atoms): 89 to 115 s each on 16 vCPUs (AMD EPYC).", "elastic bands in r²SCAN and then in HSE06, with their ends' relaxations, in our DFT code (97 atoms): 643 s on 16 vCPUs (AMD EPYC).", "HSE06 single point, in our DFT code (97 atoms): 74 s on 16 vCPUs (AMD EPYC).", "r²SCAN single points that test a closed shell against spin-polarised states, in our DFT code (301 atoms): 899 s on 16 vCPUs (AMD EPYC).", "r²SCAN and HSE06 single points that test a closed shell against spin-polarised states, in our DFT code, 2 runs (97 atoms): 427 to 540 s each on 16 vCPUs (AMD EPYC)."]}